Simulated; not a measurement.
{"property": "adsorption energy", "adsorbate": "GeCl4", "adsorbate_name": "germanium tetrachloride", "adsorbate_formula": "Cl4Ge", "surface": "bare C54-TiSi₂(001)", "series": ["Adsorption of the compounds MCl4 on bare C54-TiSi₂(001), changing the central atom M", "Adsorption of GeCl4 on bare silicides and aluminides, changing the compound"], "definition": "The energy of the slab with one adsorbate, less those of the relaxed clean slab and the free adsorbate, so that a negative one means binding. It has no zero-point, thermal or spin–orbit term.", "method": "Plane-wave PAW DFT, with a dipole correction and Gaussian smearing of 0.2 eV, extrapolated to none. r²SCAN+rVV10 relaxed the slabs at a cutoff of 570 eV with a shifted 2×2 mesh, and their energies are single points with a Γ-centred 3×3 mesh. rev-vdW-DF2, vdW-DF2 and optB88-vdW each relaxed the lowest structure and its references again, with no search of its own (so a looser form may be lower in it) and with the slab scaled to its own lattice, at 510 eV (570 for vdW-DF2 and optB88-vdW). The free adsorbate is in a box, at Γ with 0.01 eV of smearing. The DFT code's cutoffs are the middle of a smooth edge, and its single points have its search for lower electronic states. The slab's runs have no spin.", "slab": "The slab was cut from the bulk crystal, with 4 atomic layers. The lowest 2 are held at the bulk's places. Its cell has 32 Ti and 64 Si, and one adsorbate on one side, which is 0.64 per nm².", "search": "The learned potential PET-MAD with D3 and another learned potential proposed poses from 208 starts and 48 further moves. DFT took a few steps in 13 trials, and went on to relax 5. The search was for the whole molecule, and didn't look for its reactions, whose products may lie much lower. Starts were put in contact, so a barrier may lie between the gas and a structure here.", "known_errors": "This sort of face wasn't checked against measurements. On others r²SCAN+rVV10 mostly bound small adsorbates too strongly, with mean errors of 23% for atoms, radicals and CO on bare metals, 31% for other molecules there and 41% on bare conducting compounds. Against the RPA on its own structures, on Cu, Ru, Mo and TiN, r²SCAN+rVV10 bound molecules more strongly by 0.42 eV on average (44%, in 38 cases), and atoms and radicals by 0.45 eV (12%, in 17). rev-vdW-DF2 did so by 21% and 13%. In 70 random cases, two searches that were at least as thorough as this one differed by over 0.05 eV in five (by up to 1.2 eV, or about 50%), and in a sixth only one of them found a minimum with the molecule whole. So a lower structure is missed in a few per cent or more. In 25 cases, 1.3 to 2 times the area moved the energy by 0.02 eV on average (1%), and 0.19 at most. On ten metallic faces two more held layers moved CO's and O's energies by 0.06 eV on average (2%), and by 0.13 at most.", "notes": ["This four-layer slab takes a slight (2×1) distortion, which is calculated and not a measured one.", "The energies here count from a higher, metastable form."], "outcome": "No start stayed whole when DFT relaxed it, even one that began with no bond to the surface, so there is no value for the whole adsorbate. The rest is for the lowest product of those starts or of the same at other sites, which needn't be the lowest that there is.", "energy_of_that_product_eV": {"r²SCAN+rVV10": -6.51, "rev-vdW-DF2": -6.61, "vdW-DF2": null, "optB88-vdW": -6.78}, "why_null": {"vdW-DF2": "The slab doesn't keep its form in that functional, where atoms of the clean one moved by up to 1.0 Å."}, "agreement": "The 3 functionals agree on the sign. They span 0.27 eV, or 4% of r²SCAN+rVV10's value.", "in_r²SCAN+rVV10": {"geometry": {"about": "A bond here is a distance within 0.4 Å of the sum of two covalent radii, or 0.3 Å with H.", "binding": "It is split into Ge (bonded to the surface's Si) and 4 × Cl (bonded to the surface's Ti). Within the adsorbate 4 Ge–Cl bonds opened.", "bonds_to_the_surface": {"adsorbate Cl (which had bonds to 1 Ge) to surface Ti": {"ang": [2.25, 2.25, 2.31, 2.31], "bond_index_ICOBI": [0.83, 0.83, 0.65, 0.63]}, "adsorbate Ge (which had bonds to 4 Cl) to surface Si": {"ang": [2.48, 2.48], "bond_index_ICOBI": [0.8, 0.81]}}, "height_of_its_lowest_Ge_over_the_outermost_Si_and_Ti_ang": 2.13, "largest_move_in_the_slab_but_for_H_ang": {"Si": 0.32}, "shortest_distance_to_its_periodic_images_ang": 7.86}, "rVV10's_term_within_the_whole_eV": -0.54, "bader_charges_e": {"net_on_the_adsorbate's_atoms": -2.13, "at_its_closest_bonds_before_and_after": {"adsorbate Cl (which had bonds to 1 Ge)": [-0.49, -0.62], "surface Ti": [1.23, 1.42], "adsorbate Ge (which had bonds to 4 Cl)": [1.98, 0.35], "surface Si": [-0.58, -0.48]}}, "dipole_of_the_free_adsorbate_debye": 0.0, "work_function_clean_and_covered_eV": [3.84, 4.84], "d_band_centre_of_the_clean_site_from_the_fermi_level_eV": {"Ti": 0.96}, "other_relaxed_structures": [{"binding": "It is split into ClGe (bonded to the surface's Si and Ti) and 3 × Cl (bonded to the surface's Ti). Within the adsorbate 3 Ge–Cl bonds opened. Within the slab 1 Si–Si bond opened.", "energy_from_the_same_zero_eV": -5.74}], "structure": {"about": "In Å, from the slab's nearest atom, with z along the outward normal.", "cell_ang": [[12.547, 0.0, 0.0], [-1.763, 12.492, 0.0], [0.0, 0.0, 27.0]], "adsorbate": ["Ge 4.89 3.92 1.97", "Cl 0.13 -0.01 2.25", "Cl 4.12 1.34 2.23", "Cl 0.72 4.74 2.26", "Cl 5.62 6.53 2.24"], "nearest_atoms_of_the_slab": ["Ti 0.00 0.00 0.00", "Ti 0.79 4.70 0.01", "Ti 4.40 1.48 -0.05", "Ti 5.37 6.36 -0.06", "Si 3.50 4.11 -0.07", "Si 6.37 3.68 -0.01", "Si 2.72 -0.72 -0.25", "Si 7.07 8.57 -0.24", "Si 4.47 8.94 -0.17", "Si 1.68 2.27 -0.24", "Si 5.32 -1.10 -0.16", "Si -0.86 2.45 -0.22", "Si 8.13 5.57 -0.22", "Si -0.05 7.36 -0.15", "Si 0.87 -2.66 -0.15", "Si -1.87 5.41 -0.24", "Si 2.56 6.88 -0.22", "Si -1.72 -2.18 -0.22", "Si -2.81 0.67 -0.23"]}}, "as_the_other_functionals_relaxed_it": {"rev-vdW-DF2": {"lattice_longer_by_percent": 0.6, "bond_from_its_Cl_to_Ti_ang": 2.26}, "optB88-vdW": {"lattice_longer_by_percent": 1.0, "bond_from_its_Cl_to_Ti_ang": 2.26}}, "orbital_levels_from_the_vacuum_eV": {"about": "An empty level within 1.2 eV of the vacuum is left out.", "r²SCAN+rVV10": {"free_adsorbate": {"highest_filled": -8.57, "lowest_empty": -3.28}}}, "runs_below": "They are those on the slab with its adsorbate, and any that ran out of memory. The references' had like inputs, and are left out with their warnings. The first steps were stopped after six on purpose, which the DFT code can call a failure.", "run_times": ["relaxations with a learned potential, and not DFT (101 atoms): 26 s on one shared H100.", "search for poses with the learned potential PET-MAD-S 1.6.0 and D3 (101 atoms): 985 s on 16 vCPUs (AMD EPYC).", "r²SCAN+rVV10 first steps from several poses in the DFT code, 5 runs (101 atoms): 187 to 1,220 s each on 8 vCPUs (AMD EPYC, Intel Xeon).", "r²SCAN+rVV10 relaxation, 4 runs (101 atoms): 474 to 2,479 s each on 8 vCPUs (AMD EPYC, Intel Xeon).", "r²SCAN+rVV10 single point, 2 runs (101 atoms): 617 to 706 s each on 16 vCPUs (AMD EPYC, Intel Xeon).", "rev-vdW-DF2 relaxation (101 atoms): 253 s on 8 vCPUs (Intel Xeon).", "rev-vdW-DF2 single point (101 atoms): 51 s on 16 vCPUs (AMD EPYC).", "vdW-DF2 relaxation (101 atoms): 390 s on 8 vCPUs (AMD EPYC).", "vdW-DF2 single point (101 atoms): 189 s on 16 vCPUs (Intel Xeon).", "optB88-vdW relaxation (101 atoms): 614 s on 8 vCPUs (Intel Xeon).", "optB88-vdW single point (101 atoms): 58 s on 16 vCPUs (AMD EPYC)."]}